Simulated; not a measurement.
{"formula": "CeB6", "space_group": "Pm-3m", "property": "relaxed structure and ground state", "method": {"name": "revPBE+D3", "program": "dft", "in_general": "The crystal is relaxed with density functional theory in a plane-wave PAW code, using revPBE+D3, with spin. That is revPBE, a GGA functional, with the D3(BJ) correction for dispersion forces. DFT starts from a learned potential's guess (PET-MAD or PET-OMat) where that lies near the starting structure, and from the starting structure too where the guess goes far. A few collinear magnetic orders are tried wherever a moment survives, and the relaxation keeps the starting symmetry unless such an order lowers it. All this is at 0 K, for perfectly ordered crystals, without zero-point energy, spin–orbit coupling or a Hubbard U."}, "notes": ["Ce's 4f electrons are in the valence. Functionals often place such levels poorly, and we haven't tested revPBE+D3 on them."], "caution": "Some of these results are doubtful; see the notes after them.", "structure": {"cell": {"a": 4.076}, "sites": [["Ce", "1a", 0, 0, 0], ["B", "6f", 0.198, 0.5, 0.5]], "relaxed_in": "revPBE+D3", "starting_structure": "a measured one from the Crystallography Open Database", "before_relaxation": {"space_group": "Pm-3m", "cell": {"a": 4.141}, "sites": [["Ce", "1a", 0, 0, 0], ["B", "6f", 0.2011, 0.5, 0.5]]}}, "values": {"volume_Å3_per_atom": 9.67, "density_g_per_cm3": 5.03, "formation_energy_eV_per_atom": -0.519, "band_gap_eV": 0.0, "magnetic_order": "antiferromagnetic", "net_spin_moment_μB_per_formula_unit": 0.0, "largest_atomic_spin_moment_μB": 0.66}, "measured": ["Measured at 298 K: a = 4.141 Å (Tanaka and Ōnuki, Acta Crystallographica B, 2002; COD 2103136). The relaxed volume is 4.6% smaller. In the measured cell, the relaxed fractional coordinates put every atom within 0.02 Å of its measured place."], "notes_on_the_results": {"notes": ["Relaxed CeB₆: space group Pm-3m, 7 atoms in the primitive cell, 9.67 Å³ per atom, 5.03 g/cm³", "Neighbours: Ce has 24 B at 2.99 Å. B has 5 B (1 at 1.61 and 4 at 1.74 Å) and 4 Ce at 2.99 Å.", "Formation energy: −0.519 eV per atom, from fcc Ce (space group Fm-3m) and α-rhombohedral B (space group R-3m).", "Magnetism: undecided, since the lowest states are too close to rank with confidence. One has a net moment of 0.7 μB per formula unit, and the results here are for another, which is antiferromagnetic, with no net moment. Spins are opposed in 1/3 of the Ce–Ce pairs at 4.08 Å and in 2/3 at 5.76 Å. The spins form alternating (100) layers, 4.1 Å apart. The moments within atomic spheres, whose radii are about 0.4 of each atom's shortest bond and so grow with it, are Ce ±0.66 μB.", "This is the lowest state found from five collinear starts. On the structure relaxed from parallel spins, rougher runs with fewer k-points give the states these energies in meV per Ce, by the share of Ce–Ce pairs that are opposed: parallel, 0; this order (1/3 at 4.08 Å), +0.6; all at 4.08 Å, +6.9; 2/3 at 4.08 Å, +8.8. With the full k-points, and relaxed only where that promised a gain, this state lies 2.8 meV per Ce below parallel spins. This order promised next to none, so its structure is the one to which the parallel start relaxed. The list leaves out the state without moments, which lies at +13.6.", "Band gap (revPBE+D3): none, so it is a metal. The density of states at the Fermi level, averaged over about 0.1 eV, is 0.79 per eV per atom."]}, "run_times": {"this_calculation": ["revPBE+D3 single point, 9 runs: from 3 s (7 atoms, 500 k-points, light settings) to 20 s (14 atoms, 250 k-points, spin-polarised, light settings) on 4 vCPUs (Intel Xeon), summing to 1.7 min.", "revPBE+D3 single point (14 atoms, 864 k-points, spin-polarised): 12 s on 16 vCPUs (Intel Xeon).", "revPBE+D3 relaxation, 2 runs (7 atoms, 9×9×9 k-mesh, spin-polarised, 4 steps): 23 to 31 s each on 4 vCPUs (Intel Xeon).", "revPBE+D3 single point with band energies (14 atoms, 864 k-points, bands at 160 k-points, spin-polarised): 10 s on 16 vCPUs (AMD EPYC).", "s-dftd3, D3 dispersion energies at several volumes (7 atoms): 1 s on 4 vCPUs (AMD EPYC).", "Together these used 16 vCPU-minutes."]}}